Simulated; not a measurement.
{"formula": "CsAgC2", "space_group": "P4_2/mmc", "property": "effective masses", "method": {"name": "r²SCAN without spin–orbit coupling or phonons, as the bare bands' conductivity masses, averaged over each edge's carriers at 300 K", "program": "The DFT code and BoltzTraP2 26.3.1", "known_error": "In our tests against HSE06 with spin–orbit coupling, r²SCAN's mean masses were 8% off for the electrons of 12 semiconductors and 13% off for the holes of nine, which were mostly too light."}, "notes": ["A carrier's mass is the harmonic mean over directions.", "The distance to the next band is the least at one k-point, among the states within 0.1 eV of the edge.", "The remaining notes are on the crystal's structure and ground state.", "In an intermetallic compound, boride, carbide or silicide of a transition metal, the gap in r²SCAN can be too wide as well as too narrow."], "structure": {"cell": {"a": 5.276, "c": 8.698}, "sites": [["Cs", "2e", 0, 0, 0.25], ["Ag", "2b", 0.5, 0.5, 0], ["C", "4k", 0.1175, 0.5, 0.5]], "relaxed_in": "r²SCAN", "starting_structure": "a calculated one from the Materials Project"}, "values": {"electron_mass_mₑ": 0.47, "electron_masses_by_direction_mₑ": {"in the ab plane": 0.49, "along c": 0.43}, "electron_density_of_states_mass_mₑ": 0.46, "effective_density_of_conduction_states_at_300_K_per_cm3": 7.8e+18, "conduction_bottom_at": "M", "distance_to_the_next_conduction_band_eV": 0.2, "hole_mass_mₑ": 1.4, "hole_masses_by_direction_mₑ": {"in the ab plane": 1.0, "along c": 8.6}, "hole_density_of_states_mass_mₑ": 2.7, "effective_density_of_valence_states_at_300_K_per_cm3": 1.1e+20, "valence_top_at": "M", "distance_to_the_next_valence_band_eV": 0.0}, "ground_state": {"method": "r²SCAN", "program": "dft", "energy_above_hull_meV_per_atom": 360, "magnetic_order": "none"}, "run_times": {"this_property": ["r²SCAN single point with band energies, 2 runs (8 atoms, 36 k-points): 8 s (bands at 32 k-points) and 13 s (bands at 116 k-points) on 4 vCPUs (AMD EPYC).", "r²SCAN single point with band energies, 4 runs (8 atoms, 36 k-points): from 7 s (bands at 126 k-points) to 13 s (bands at 320 k-points) on 16 vCPUs (AMD EPYC), summing to 38 s.", "BoltzTraP2, band interpolation and Boltzmann transport (8 atoms, 7 bands, 496 irreducible k-points): 15 s on 4 vCPUs (AMD EPYC).", "Together these used 13 vCPU-minutes."]}}